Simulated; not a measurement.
{"formula": "TaCrCo", "space_group": "Amm2", "property": "Bader charges", "method": {"name": "r²SCAN, with Bader's analysis of the density", "program": "our DFT code", "known_error": "In our tests on over 100 crystals, our DFT code's and VASP's mean charges of an element differed by 0.01 e in the median, and by about 0.3 e at most, in perchlorates, where our DFT code's match a calculation with all the electrons."}, "notes": ["Sites are numbered by element in the order of the structure's list, and are given only where an element's atoms differ by 0.05 e or more.", "A Bader charge is not an oxidation state: in a salt it's usually smaller, and in an alloy it also counts how the atoms share the space.", "Our own script averages the atoms' charges, and gives any maximum of the density on a bond between two like atoms of a non-metal or metalloid to those atoms.", "Electrons between the atoms, as in an electride, count as an atom's unless the density has a maximum there.", "The values leave out spin–orbit coupling.", "The remaining notes are on the crystal's structure and ground state.", "r²SCAN puts the magnetic metals Cr, Fe and Co too low in energy beside many of their compounds, so one that has been made can seem unstable, most of all where that element is among its competing phases.", "r²SCAN can give a metal moments that are too large, or that the real one lacks, and can choose the wrong order."], "caution": "The crystal's structure or ground state is in some doubt; see the notes after the results.", "structure": {"cell": {"a": 7.962, "b": 4.804, "c": 8.283}, "sites": [["Ta", "4c", 0.1897, 0, 0], ["Ta", "4c", 0.3161, 0, 0.3332], ["Cr", "2a", 0, 0, 0.4951], ["Cr", "2b", 0.5, 0, 0.829], ["Cr", "4d", 0, 0.244, 0.2512], ["Co", "4c", 0.2505, 0, 0.6654], ["Co", "4e", 0.5, 0.2446, 0.0789]], "relaxed_in": "r²SCAN", "starting_structure": "a calculated one from the Materials Project"}, "values": {"mean_charges_e": {"Ta": 0.82, "Cr": -0.05, "Co": -0.77}, "charges_of_unlike_sites_e": {"Cr1": -0.16, "Cr2": 0.22, "Cr3": -0.14, "Co1": -0.84, "Co2": -0.7}, "mean_basin_volumes_Å3": {"Ta": 14.9, "Cr": 11.8, "Co": 12.9}}, "ground_state": {"method": "r²SCAN", "program": "our DFT code", "energy_above_hull_meV_per_atom": 111, "magnetic_order": "ferromagnetic", "kind_of_order_is_decided_in_this_method": false}, "notes_on_the_results": {"notes": ["The remaining notes are on the crystal's structure and ground state.", "The magnetic order is undecided, since the lowest states are too close to rank with confidence."]}, "run_times": {"this_property": ["Our DFT code, r²SCAN single point with Bader charges (12 atoms, 576 k-points, spin-polarised): 98 s on 16 vCPUs (AMD EPYC)."]}}